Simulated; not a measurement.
{"formula": "CaMgIn2", "space_group": "Pnma", "property": "orbital make-up of the electronic states", "method": {"name": "r²SCAN, with Löwdin's projections of the states", "program": "our DFT code", "known_error": "In our tests on 61 crystals, our DFT code and VASP agreed within 0.05 eV on a centre and 1 point on a share nine times in ten, but another choice of orbitals often changes a share by 10 to 60% of itself, and typically moves a centre by 0.1 eV, or by 0.3 for an early metal's d and 0.7 for a metal's p."}, "notes": ["Our DFT code projects the states on free atoms' orbitals, made orthogonal by Löwdin's method, and our own script averages over energy, so counts and shares are approximate.", "A shell's centre is the mean energy of the middle 80% of its filled states, over all its element's atoms, and its marks are the means around their 10% and 90% points. Its count includes its share of the bonds, so a formally empty shell has one too.", "Energies are from the Fermi level, and states are counted down to −17 eV. A shell may have gaps between its marks, so its centre is a mean and needn't be a level. Weight in a distant band can pull a mark far out, and the centre too.", "Densities of states are of both spins, and are converged to about 5%, except beside narrow peaks and in dips. Those at the Fermi level are averaged over about 0.1 eV, so beside a steep edge they take in its tail.", "The rest of the states lies in shells that aren't named, such as most elements' outer s, or in no orbital, as between the atoms. Most metals' empty p shells aren't projected on, so their neighbours' counts and shares take in part of that weight.", "The empty d shell of Ca is projected on for the shares, and not for the counts.", "The d shell of Ca is wide enough to take in part of the neighbours' states, so its weight at the Fermi level can be too high.", "These states are calculated without spin–orbit coupling, which would split In 5p."], "values": {"filled_shells": {"In 5s": {"electrons_per_atom": 1.3, "centre_eV": -5.83, "lower_mark_eV": -8.3, "upper_mark_eV": -2.2}, "In 5p": {"electrons_per_atom": 2.8, "centre_eV": -2.57, "lower_mark_eV": -6.2, "upper_mark_eV": -0.7}}, "states_at_the_fermi_level_per_eV_per_atom": 0.37, "mean_states_per_eV_per_atom_in_ranges_from_the_fermi_level": {"−1.5 to 0 eV": 0.38, "−0.3 to 0 eV": 0.29, "0 to 0.3 eV": 0.4, "0 to 1.5 eV": 0.51}, "shares_at_the_fermi_level_percent": {"In 5p": 43, "Ca 3d": 25, "In 5s": 12, "the rest": 20}, "states_at_the_fermi_level_per_eV_per_atom_of_its_element": {"Ca 3d": 0.36, "In 5s": 0.09, "In 5p": 0.32}}, "structure": {"cell": {"a": 7.722, "b": 4.75, "c": 11.337}, "sites": [["Ca", "4c", 0.2149, 0.25, 0.1769], ["Mg", "4c", 0.4515, 0.25, 0.9053], ["In", "4c", 0.0699, 0.25, 0.8423], ["In", "4c", 0.2878, 0.25, 0.4675]], "relaxed_in": "r²SCAN", "starting_structure": "a calculated one from the Alexandria database"}, "ground_state": {"method": "r²SCAN", "program": "our DFT code", "energy_above_hull_meV_per_atom": 27, "magnetic_order": "none"}, "notes_on_the_results": {"notes": ["Within 1.5 eV of the Fermi level the density of states, per eV and atom and averaged over about 0.1 eV, is highest (0.66) at the upper end of that range. Within 1.5 eV of the Fermi level it is lowest (0.24) at −0.35 eV."]}, "run_times": {"this_property": ["Our DFT code, r²SCAN single point with density of states, 2 runs (16 atoms, 120 k-points, 756-point k-mesh for the density of states): 34 to 51 s each on 16 vCPUs (AMD EPYC).", "Of these, the runs added for the analysis of the shells (methods run: r²SCAN) used 9.1 vCPU-minutes.", "Of these, the runs added for the analysis of the Fermi level (methods run: r²SCAN) used 14 vCPU-minutes.", "A calculation may also rest on runs that weren't added for it."]}}